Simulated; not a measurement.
{"formula": "Au2Zn2Al", "space_group": "Pmmn", "property": "relaxed structure and formation energy", "method": {"name": "r²SCAN", "program": "our DFT code", "known_error": "On alloys and other crystals with few anions or none in our tests, it missed measured formation enthalpies by 0.05 eV per atom and volumes by 1.5% on average. Its competing phases and elements may have used any of our builds. Put on one zero, their energies agreed within 0.13 meV per atom in nine of ten, but about one magnetic run in fifty ended in another state."}, "notes": ["A learned potential took the relaxation's first steps, and DFT finished it. No distortion of lower symmetry was looked for, except any that an order of spins or orbitals brings, so the crystal may be unstable against one.", "The values with spin–orbit coupling rest on a further run, with no atom moved. All the others leave it out. In our tests on six compounds, our DFT code and VASP differed by 0.01 eV per atom on average in the coupling's effect on the formation energy.", "The hull is built from a list of measured and predicted phases of these elements, in the same method. Most of those were relaxed by a learned potential and then loosely by DFT, which in a few left the potential's cell as it was.", "In our tests the cohesive energies of 22 transition metals missed by 0.4 eV per atom on average, and a compound carries its elements' errors in proportion.", "The states at the Fermi level are averaged over about 0.1 eV.", "A label such as Au1 counts that element's sites, in the structure's order.", "The formation energy is relative to fcc Au, hcp Zn and fcc Al."], "values": {"formation_energy_eV_per_atom": -0.263, "energy_above_hull_meV_per_atom": 51, "cohesive_energy_eV_per_atom": 2.94, "band_gap_eV": 0.0, "states_at_fermi_level_per_eV_per_atom": 0.3, "unenhanced_sommerfeld_coefficient_mJ_per_K2_per_mol_of_atoms": 0.7, "density_g_per_cm3": 10.61, "volume_Å3_per_atom": 17.27, "magnetic_order": "none", "formation_energy_with_spin_orbit_eV_per_atom": -0.284, "band_gap_with_spin_orbit_eV": 0.0, "states_at_fermi_level_with_spin_orbit_per_eV_per_atom": 0.29, "dimensions_of_bonding": 3, "is_polar": false, "nearest_neighbours_Å": {"Au–Zn": 2.58, "Au–Al": 2.59}, "neighbours": {"Au1": "4 Al (2 at 2.63 and 2 at 2.88 Å), 4 Zn (2 at 2.64 and 2 at 2.90 Å) and 4 Au at 3.11 Å", "Au2": "6 Zn (2 at 2.58, 2 at 2.62 and 2 at 2.63 Å) and 2 Al at 2.59 Å", "Zn1": "4 Au (2 at 2.62 and 2 at 2.63 Å), 5 Zn (1 at 2.84 and 4 at 3.08 Å) and 1 Al at 2.89 Å", "Zn2": "6 Au (2 at 2.58, 2 at 2.64 and 2 at 2.90 Å), 1 Zn at 2.84 Å and 4 Al at 3.08 Å", "Al": "6 Au (2 at 2.59, 2 at 2.63 and 2 at 2.88 Å) and 5 Zn (1 at 2.89 and 4 at 3.08 Å)"}, "lowest_mixture_of_other_formulas": [{"formula": "Au8Zn9Al3", "space_group": "Pm", "share_of_atoms": 0.889, "formation_energy_eV_per_atom": -0.29, "structure_is_from": "our own calculations"}, {"formula": "AuAl2", "space_group": "Fm-3m", "share_of_atoms": 0.087, "formation_energy_eV_per_atom": -0.483, "structure_is_from": "the Materials Project"}, {"formula": "Au7Al4", "space_group": "P2_1/m", "share_of_atoms": 0.024, "formation_energy_eV_per_atom": -0.349, "structure_is_from": "our own calculations"}], "energy_above_that_mixture_meV_per_atom": 46}, "structure": {"origin_choice": 2, "cell": {"a": 4.349, "b": 4.358, "c": 9.111}, "sites": [["Au", "2a", 0.25, 0.25, 0.0226], ["Au", "2a", 0.25, 0.25, 0.6611], ["Zn", "2b", 0.25, 0.75, 0.501], ["Zn", "2b", 0.25, 0.75, 0.8127], ["Al", "2b", 0.25, 0.75, 0.1838]], "relaxed_in": "r²SCAN", "before_relaxation": {"source": "a calculated one from the Alexandria database", "space_group": "Pmmn", "origin_choice": 2, "cell": {"a": 4.43, "b": 4.464, "c": 9.055}, "sites": [["Au", "2a", 0.25, 0.25, 0.0204], ["Au", "2a", 0.25, 0.25, 0.6625], ["Zn", "2b", 0.25, 0.75, 0.5011], ["Zn", "2b", 0.25, 0.75, 0.8124], ["Al", "2b", 0.25, 0.75, 0.1827]]}}, "notes_on_the_results": {"notes": ["The crystal lies 51 meV per atom above another structure of this formula, one from our own calculations in space group P2_1/m. That structure has a formation energy of −0.313 eV per atom and 17.2 Å³ per atom, and is listed with 10 atoms in its primitive cell. On its own mesh of k-points, that structure's gap is zero in r²SCAN.", "The relaxed crystal is itself among the listed phases, one from Alexandria.", "No lower state came from starting with parallel spins."]}, "run_times": {"relaxation_and_ground_state": ["The learned potential PET-MAD, first guess at the structure, which DFT may not use (10 atoms): 16 s on 4 vCPUs (Intel Xeon).", "Our DFT code, r²SCAN single point, 5 runs (10 atoms): from 10 s (60 k-points, spin-polarised) to 28 s (512 k-points) on 4 vCPUs, summing to 82 s.", "Our DFT code, r²SCAN relaxation, 2 runs (10 atoms): 11 s (216 k-points, 6 steps) and 15 s (512 k-points, 5 steps) on 16 vCPUs (AMD EPYC).", "Our DFT code, r²SCAN single point with band energies (10 atoms, 294 k-points, bands at 246 k-points): 9 s on 16 vCPUs (AMD EPYC).", "Our DFT code, r²SCAN single point with density of states (10 atoms, 120 k-points, 960-point k-mesh for the density of states): 8 s on 16 vCPUs (AMD EPYC).", "Our DFT code, r²SCAN+SOC single point with density of states (10 atoms, 120 k-points, 960-point k-mesh for the density of states): 25 s on 16 vCPUs (AMD EPYC).", "Together these used 25 vCPU-minutes."]}}